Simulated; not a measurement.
{"step": "SiBrCl3* → SiBrCl2* + Cl*", "face": "Mo₅Si₃(110)", "about": "Part of a network of reactions for the thermal atomic layer deposition of Mo5Si3 on itself. The slab was cut from the crystal at rev-vdW-DF2's lattice (a = 9.661, c = 4.905 Å), and is 6.8 Å thick, with its lowest 39% of atoms held and Si outermost. In rev-vdW-DF2 it had the lowest surface energy of 18 endings of 3 low-index faces that aren't polar, each in its smallest cell, at chemical potentials midway between those of the film's equilibria with its two neighbouring solids. In rev-vdW-DF2's tests of this slab with Cl, CO and an adatom, a finer k-mesh than the energies' moved an energy of adsorption by up to 0.01 eV (0.7%), a wider cell (where the site was the same) by 0.010 eV (0.5%), and more held layers by 0.11 eV (5.8%), where the percentages are of those energies' mean size.", "method": "Plane-wave PAW DFT in our DFT code. rev-vdW-DF2 made the structures and vibrations, from starts that learned potentials proposed, and r²SCAN+rVV10, optB88-vdW and RPBE are single points on those structures. optB88-vdW is close kin to rev-vdW-DF2, so their agreement shows little, and RPBE has no dispersion, so it binds large fragments too weakly. A star marks what is adsorbed. Each fragment is alone in its cell on a clean face, where a film that grows is crowded and rough. Energies are electronic, with no zero-point energy unless they say so. The slab is Mo30Si24, with its lowest 21 atoms held, in a cell of 1.01 nm² by 25 Å, with a dipole correction. Its k-mesh is 2×2 shifted for structures and 3×3 for energies, which are extrapolated from a Gaussian smearing of 0.2 eV. Each energy had a search for lower electronic states. rev-vdW-DF2's also tested for a magnet, and the other methods have spin only where it found one. Wavenumbers are with the slab held still, so by the reduced mass the stretch of a bond to one of its atoms is too low, by up to about half where that atom is much the lighter. Reactants and products are each at their lowest found, and apart, from runs that aren't among those timed here. For a metal complex that any cycle doses, a whole silane, H2, O2, O3 and N2O, that is only among the forms in which it lands from the gas. Free molecules and solids were relaxed in rev-vdW-DF2 too, in cells and meshes of their own, and each method has one cutoff for them and the slab. Atoms count as bonded within 1.22 times the sum of their covalent radii plus 0.1 Å, and hollows of different stacking aren't told apart.", "search": "The learned potential PET-MAD began 18 scans and 40 guesses with the bonds half made, and refined the lowest, which it also tried at 24 other places. Another learned potential climbed from 32 copies of the lowest tops. DFT tried 3 of the lowest paths, and a lower one may exist. Moves between sites and conformers are taken to be faster than the step. One calculator jumped between all these structures, which is the likely cause of any warning on its trajectory's energy.", "known_errors": ["Against 15 barriers of small molecules on Ru, Rh, Ir and NiAl, derived from measurements (three are those of functionals that match molecular beams, one of them RPBE), the mean absolute error was 0.41 eV (46% of the mean size) in rev-vdW-DF2, 0.50 (55%) in r²SCAN+rVV10, 0.35 (39%) in optB88-vdW and 0.16 (18%) in RPBE. On average rev-vdW-DF2 put the 7 from the gas 0.56 eV (77%) too low, the 5 splittings on the surface 0.29 eV (31%) too low and the 3 recombinations 0.28 eV (22%) too high. In rev-vdW-DF2, 29 differences between them of over 0.2 eV (0.87 on average) were 58% off, and 86% had the right sign. So rev-vdW-DF2 missed our pass mark (0.2 eV and 25%, with differences under 50% off and 85% right in sign). RPBE met it. Trends between faces are barely tested. No measured case had a halogen, a precursor or a large ligand, or was on Mo or a silicide.", "A random 162 steps were searched again on PET-MAD alone, about three times as hard and from another seed. In rev-vdW-DF2 its top was over 0.1 eV lower (about 14% of a typical barrier) in 24, and that much higher in 11. Only 10 of the lower ones were converged saddles that lead to the products, and those were at most 0.5 eV lower.", "As a test of the program alone, VASP made r²SCAN+rVV10 single points on the same structures for 1099 steps of smaller fragments without spin. Its barriers differed from our DFT code's by a mean 0.004 eV (0.6% of their mean size), and by at most 0.03."], "outcome": "The top is a saddle that was converged on DFT's forces, with a negative curvature along its mode. DFT relaxations from its two sides gave the structures before and after it. Those could stop at 0.05 eV/Å, so either may be a shelf and no true minimum.", "top_above_the_reactants_eV": {"rev-vdW-DF2": 0.5, "r²SCAN+rVV10": 0.64, "optB88-vdW": 0.56, "RPBE": 0.81, "range": "0.31 eV, 49% of their mean size (0.14 eV without RPBE)"}, "top_above_the_free_molecule_eV": {"rev-vdW-DF2": 0.07, "r²SCAN+rVV10": 0.17, "optB88-vdW": 0.0, "RPBE": 1.06, "range": "1.06 eV, 326% of their mean size (0.17 eV without RPBE)", "signs": "too near zero to tell"}, "reaction_energy_eV": {"rev-vdW-DF2": -1.65, "r²SCAN+rVV10": -1.58, "optB88-vdW": -1.57, "RPBE": -0.92, "range": "0.73 eV, 51% of their mean size (0.08 eV without RPBE)", "signs": "agree"}, "rates": {"about": "By transition-state theory, at kT/h over the highest in free energy of the top and the two sides, with no tunnelling, diffusion or count of equivalent paths. Where two fragments meet, a constant is per site, and is to be multiplied by both coverages. The adsorbate's atoms vibrate harmonically on a rigid slab, with imaginary modes and those under 50 cm⁻¹ raised to that, which understates the entropy of what is loosely bound.", "°C": [200, 300, 400], "forward": {"rev-vdW-DF2_zero_point_change_to_the_top_eV": -0.02, "rev-vdW-DF2_prefactor_over_the_top_at_300_°C_per_s": "1.8e+12", "log10_rate_constant_per_s": {"rev-vdW-DF2": [7.1, 8.0, 8.7], "r²SCAN+rVV10": [5.7, 6.8, 7.7], "optB88-vdW": [6.6, 7.6, 8.3], "RPBE": [3.9, 5.4, 6.4], "range": [3.2, 2.6, 2.3], "range_without_RPBE": [1.4, 1.2, 1.0]}}, "backward": {"rev-vdW-DF2_zero_point_change_to_the_top_eV": -0.01, "rev-vdW-DF2_prefactor_over_the_top_at_300_°C_per_s": "9.4e+12", "log10_rate_constant_per_s": {"rev-vdW-DF2": [-9.9, -5.9, -3.1], "r²SCAN+rVV10": [-10.7, -6.5, -3.6], "optB88-vdW": [-9.6, -5.7, -2.9], "RPBE": [-5.4, -2.2, 0.1], "range": [5.3, 4.3, 3.7], "range_without_RPBE": [1.1, 0.8, 0.7]}}, "from_the_gas": {"about": "Of an ideal gas that is trapped at every collision, and then either leaves or takes this step, on 15 sites a nm².", "collisions_per_site_and_s_at_10_Pa": [5500.0, 5000.0, 4600.0], "log10_chance_per_collision": {"rev-vdW-DF2": [-5.4, -5.1, -4.8], "r²SCAN+rVV10": [-6.5, -6.0, -5.6], "optB88-vdW": [-4.7, -4.5, -4.3], "RPBE": [-15.9, -13.8, -12.2], "range": [11.2, 9.3, 7.9], "range_without_RPBE": [1.8, 1.5, 1.3]}}}, "in_rev-vdW-DF2": {"apart": {"SiBrCl3*": "no bond to the slab", "Cl*": "Cl to 2 Mo", "SiBrCl2*": "Si to 1 Mo; Cl to 1 Mo"}, "along_the_path": {"before": {"eV_against_the_top_on_the_structures_mesh": -0.44, "parting_Cl1–Si2_Å": 2.04, "bonded": "no bond to the slab"}, "top": {"eV_against_the_top_on_the_structures_mesh": 0.0, "parting_Cl1–Si2_Å": 2.23, "bonded": "Cl to 1 Mo"}, "after": {"eV_against_the_top_on_the_structures_mesh": -1.7, "parting_Cl1–Si2_Å": 4.11, "bonded": "Cl to 2 Mo; Si to 1 Si"}}, "at_the_top": {"bonds_to_the_slab_Å": {"Cl1–Mo(s)": [2.55]}, "own_bonds_Å": {"Cl1–Si2": 2.23, "Si2–Cl3": 2.08, "Si2–Cl4": 2.07, "Si2–Br5": 2.24}, "bader_charge_e": -0.28, "bader_charges_e": {"Cl1": -0.68, "Si2": 2.42, "Cl3": -0.71, "Cl4": -0.71, "Br5": -0.6}, "work_function_eV": {"clean": 4.92, "with_it": 5.13}, "d_band_centre_of_the_bonded_atoms_when_clean_eV": -0.32, "largest_move_of_a_slab_atom_Å": 0.12, "wavenumbers_cm-1": "77i 18 25 49 53 78 99 115 158 172 240 243 403 482 517", "structure_Å": "Cl1 0.00 0.00 1.56; Si2 1.66 0.60 2.92; Cl3 0.55 0.22 4.64; Cl4 2.26 2.56 3.26; Br5 3.29 -0.94 3.06; Mo(s) 0.46 0.51 -0.89"}}, "notes": ["SiBrCl3* is taken as it lands from the gas, with no full bond from its Si to the slab. A form with one may be much lower, and may be the one in which it lands on another face.", "In RPBE the reactant lies above the free molecule at this structure, so that method's rates here mean little."], "run_times": ["a search for a fragment's poses with the learned potential PET-MAD (59 atoms): 335 s on 16 vCPUs (AMD EPYC).", "a search for a step's saddles with the learned potential PET-MAD (59 atoms): 2,024 s on 16 vCPUs (Intel Xeon).", "rev-vdW-DF2 search for a saddle and its ends in our DFT code, with the learned potential PET-MAD choosing the steps, 2 runs (59 atoms): 446 to 732 s each on 16 vCPUs (AMD EPYC, Intel Xeon).", "rev-vdW-DF2 relaxation of a slab in our DFT code (54 atoms): 20 s on 16 vCPUs (AMD EPYC).", "rev-vdW-DF2 single point on a slab in our DFT code, with a search for lower electronic states, 3 runs (54 to 59 atoms): 17 to 128 s each on 16 vCPUs (AMD EPYC, Intel Xeon).", "r²SCAN+rVV10 single point on a slab in our DFT code, with a search for lower electronic states, 2 runs (54 to 59 atoms): 51 to 156 s each on 16 vCPUs (AMD EPYC, Intel Xeon).", "optB88-vdW single point on a slab in our DFT code, with a search for lower electronic states, 2 runs (54 to 59 atoms): 41 to 45 s each on 16 vCPUs (Intel Xeon).", "RPBE single point on a slab in our DFT code, with a search for lower electronic states, 2 runs (54 to 59 atoms): 41 to 103 s each on 16 vCPUs (Intel Xeon).", "searches for saddles and their ends with a learned potential, and not DFT (59 atoms): 17 s on one shared H100.", "rev-vdW-DF2 force constants of an adsorbate by finite differences in our DFT code (59 atoms): 247 s on 16 vCPUs (AMD EPYC)."]}